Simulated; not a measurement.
{"material": "amorphous SiO₂/largely crystalline HfO₂ with an oxide layer of 75% Sr and 25% Mg", "family": "dipole layers between amorphous silica and largely crystalline hafnia", "design": {"dopant": "Mg", "codopant": "Sr", "share": 75}, "added_cations_1e14_per_cm2": {"Mg": 1.81, "Sr": 5.44}, "method": "Learned potentials made this structure. NEP89 quenched the two films, and PET-MAD relaxed them, and then, with every mass set to 25 u, melted the middle of the stack at 5000 K, held it at 3200 K for 4.5 ps, cooled it to 1400 K in 9 ps and then to 100 K, and relaxed it. r²SCAN at 500 eV (PAW, Γ point, dipole correction) then relaxed it for up to 12 steps, towards 0.12 eV/Å. Atoms tagged 0 stayed where the potentials put them, and those tagged 2 moved as one body. The undoped stacks' and crystalline oxides' values were calculated beforehand in the DFT code, with the same PAW files. A threshold shift is the vacuum step of a blank, which is the same stack with a layer of HfO₂, less this stack's.", "check_against_measurements": "This method missed its check: for six elements, differences between mean shifts were 0.32 V off, where 0.25 was allowed and predicting no change gives 0.44. That supports a large change's direction, and not its size. The other quantities are unchecked. Measured with Sr alone, in other stacks: the most negative of five caps of unknown dose (Kirsch et al., Applied Physics Letters, 2008), whose shifts were 0.25 to 0.6 V in size (Sivasubramani et al., VLSI Symposium 2007).", "limits": "There is no silicon channel, gate metal or fixed charge, and the layer was put at the interface by hand. The potentials have no explicit long-range electrostatics. PET-MAD's energies favour large dipoles more than r²SCAN's do, so it probably exaggerates differences between layers. The slab's free faces can set its gap. The melt's height is fixed by an assumed volume for each oxide, which the added thickness mostly repeats.", "note": "This is one small glass. Its step scatters from glass to glass by 0.6 to 1.2 V, depending on the layer, so only the mean of many is a prediction. A state's shares are as the DFT code divides it among the atoms, and another division would give other shares.", "zero_of_the_shifts": "The blank only adds HfO₂ to HfO₂, which should shift nothing, yet its vacuum step lies 0.26 ± 0.05 V from that of the stack with no layer, for an unknown cause. So the zero of these shifts is unsure by about that much, and those from the blank were mostly more negative than the measured ones.", "threshold_shift_of_all_cells_V": {"mean": -1.016, "standard_error": 0.078, "cells": 127, "mean_from_the_stack_with_no_layer": -0.744}, "r2SCAN": {"vacuum_step_hafnia_less_silica_eV": 0.071, "slab_gap_eV": 4.128, "highest_filled_state_shares": {"Si": 0.0, "O": 0.96, "Hf": 0.04, "Sr": 0.0, "Mg": 0.0}, "lowest_empty_state_shares": {"Si": 0.19, "O": 0.65, "Hf": 0.09, "Sr": 0.06, "Mg": 0.01}, "threshold_shift_V": -1.599, "largest_force_left_eV_per_angstrom": 0.06, "dopants": {"Mg": {"effective_coordination_number": 4.48, "oxygen_bond_angstrom": 2.02, "share_of_its_oxygens_on_Si": 0.67, "share_of_its_oxygens_on_Hf": 0.33}, "Sr": {"effective_coordination_number": 5.24, "oxygen_bond_angstrom": 2.544, "share_of_its_oxygens_on_Si": 0.36, "share_of_its_oxygens_on_Hf": 0.79}}, "Si_O_Si_bridges": 40, "oxygens_on_one_Si": 16, "O_O_bonds": 0}, "structure_from_the_learned_potentials": {"cell_angstrom": [10.5, 10.5, 29.0], "elements": "Si O O O O O O O O O Si O Si O O Si Si Si O O O O Si O O O O O Si O O Si O O O Si Si O O O O O O O O Si O Si O O Si Si Si O Si Si Si Si O O Si O O Si O O O Si O O Si O O O Hf Hf Hf O O Hf Hf O O O O Hf O O O Hf O O Hf O O O Hf O O Hf Hf Hf O Hf O O O O Hf O Hf O O O Hf Hf O O O O Hf O Hf O Hf O O O O Hf O O O O O O O Hf O O O O Hf Hf O O Sr O Sr O O O Sr O Mg Sr Sr Mg Sr O", "tags": "1011111110001011000010010010010011111100010010001011111110001100110001112112111111112222111212121212212112212222211121222121221212221121112112221111111111111111", "positions_angstrom": [[8.853, 5.441, 10.925], [1.604, 3.578, 8.672], [9.238, 1.097, 10.059], [8.262, 6.508, 9.849], [7.273, 0.071, 12.483], [6.117, 2.258, 11.84], [3.184, 2.571, 12.37], [5.597, 4.594, 10.436], [5.338, 0.008, 10.658], [5.848, 6.997, 9.035], [1.526, 3.075, 7.139], [8.261, 9.441, 5.408], [6.242, 3.895, 11.762], [1.726, 1.472, 7.074], [9.608, 9.761, 12.238], [0.125, 6.373, 18.778], [8.939, 3.014, 6.054], [4.393, 4.19, 7.081], [9.164, 0.213, 7.531], [5.529, 4.785, 6.023], [3.069, 1.22, 10.021], [5.599, 0.946, 6.237], [9.341, 0.075, 5.914], [9.163, 6.476, 19.383], [7.541, 5.536, 7.593], [2.897, 3.779, 6.476], [10.354, 5.076, 14.552], [0.413, 10.182, 5.652], [8.28, 0.438, 8.852], [4.126, 5.34, 18.077], [4.138, 5.215, 8.314], [7.196, 8.347, 6.04], [1.838, 4.983, 10.961], [8.034, 8.502, 14.03], [0.479, 9.447, 10.294], [8.44, 9.964, 13.434], [1.636, 8.799, 9.356], [9.401, 6.307, 12.16], [1.435, 9.415, 7.892], [3.192, 10.084, 6.004], [8.231, 4.339, 5.351], [0.273, 0.172, 17.465], [5.116, 2.912, 7.777], [6.744, 0.899, 8.567], [8.302, 9.489, 9.717], [7.1, 5.345, 6.033], [7.702, 2.66, 7.078], [7.386, 6.855, 8.536], [3.042, 9.162, 10.062], [7.171, 6.848, 5.353], [0.939, 3.911, 10.116], [4.885, 5.811, 9.622], [2.287, 1.649, 11.418], [7.855, 4.276, 11.571], [4.024, 10.42, 9.75], [9.524, 10.045, 10.636], [5.798, 0.651, 12.083], [1.708, 10.411, 6.635], [7.702, 8.119, 7.57], [9.097, 1.572, 5.263], [4.352, 5.7, 16.488], [1.91, 7.326, 12.21], [4.488, 10.1, 8.233], [6.295, 1.896, 7.375], [1.541, 7.192, 9.515], [1.896, 0.37, 12.342], [5.653, 8.899, 6.058], [4.717, 10.113, 6.624], [10.487, 3.394, 6.565], [0.942, 2.545, 11.015], [2.27, 6.57, 10.866], [3.876, 6.514, 10.651], [4.728, 6.006, 23.737], [3.643, 8.508, 18.557], [5.813, 3.737, 15.077], [6.167, 9.509, 22.21], [1.09, 1.71, 16.266], [8.83, 6.643, 15.907], [6.007, 5.384, 16.448], [10.197, 0.31, 19.352], [2.201, 7.96, 19.664], [6.239, 9.304, 20.073], [5.819, 3.103, 19.741], [6.363, 6.13, 20.019], [2.286, 6.008, 23.686], [0.917, 2.508, 22.205], [9.979, 9.508, 23.737], [5.052, 0.759, 21.919], [1.193, 6.135, 20.02], [4.222, 1.266, 16.549], [10.025, 2.853, 17.042], [10.301, 7.758, 21.922], [6.055, 4.801, 18.623], [5.053, 7.757, 21.924], [2.53, 0.469, 15.477], [10.302, 4.259, 21.921], [9.639, 6.946, 14.071], [2.286, 2.508, 23.678], [5.71, 4.48, 13.163], [8.833, 4.256, 23.314], [6.17, 2.508, 22.215], [9.156, 4.694, 16.145], [9.979, 6.007, 23.737], [7.661, 7.818, 19.649], [4.838, 0.856, 18.565], [5.052, 4.256, 21.923], [2.328, 0.755, 21.723], [7.046, 0.112, 17.43], [0.918, 6.009, 22.211], [2.287, 9.511, 23.684], [3.58, 4.255, 23.311], [7.538, 2.51, 23.693], [7.58, 4.253, 21.73], [0.092, 5.07, 17.831], [6.759, 1.765, 18.434], [9.74, 3.435, 18.912], [7.58, 0.763, 21.73], [5.79, 2.761, 17.007], [7.579, 7.757, 21.729], [4.728, 9.507, 23.734], [3.58, 0.756, 23.309], [1.006, 2.56, 14.527], [6.167, 6.006, 22.213], [0.667, 2.356, 19.901], [3.582, 7.756, 23.312], [7.537, 9.511, 23.684], [6.821, 7.914, 17.83], [2.33, 4.259, 21.725], [1.174, 9.575, 20.102], [8.832, 7.757, 23.313], [9.981, 2.506, 23.734], [10.301, 0.757, 21.919], [0.869, 7.643, 18.081], [3.948, 7.108, 15.853], [4.728, 2.505, 23.737], [7.872, 3.679, 15.009], [7.937, 4.117, 18.102], [5.47, 9.361, 18.166], [7.538, 6.009, 23.686], [4.692, 9.808, 16.3], [8.679, 1.734, 19.219], [2.33, 7.757, 21.728], [0.917, 9.508, 22.209], [8.833, 0.757, 23.314], [2.639, 2.258, 17.383], [4.74, 2.072, 14.799], [2.281, 4.465, 13.636], [8.983, 0.469, 14.527], [3.288, 2.509, 19.736], [4.795, 0.008, 13.156], [8.999, 9.301, 19.236], [0.48, 8.309, 14.39], [8.805, 9.204, 16.599], [9.948, 4.528, 10.115], [1.14, 9.091, 12.615], [9.438, 2.621, 13.323], [5.445, 8.492, 14.446], [3.261, 1.124, 13.738], [2.208, 8.681, 16.259], [3.872, 4.54, 15.453]]}, "structure_after_r2SCAN": {"cell_angstrom": [10.5, 10.5, 29.0], "elements": "Si O O O O O O O O O Si O Si O O Si Si Si O O O O Si O O O O O Si O O Si O O O Si Si O O O O O O O O Si O Si O O Si Si Si O Si Si Si Si O O Si O O Si O O O Si O O Si O O O Hf Hf Hf O O Hf Hf O O O O Hf O O O Hf O O Hf O O O Hf O O Hf Hf Hf O Hf O O O O Hf O Hf O O O Hf Hf O O O O Hf O Hf O Hf O O O O Hf O O O O O O O Hf O O O O Hf Hf O O Sr O Sr O O O Sr O Mg Sr Sr Mg Sr O", "tags": "1011111110001011000010010010010011111100010010001011111110001100110001112112111111112222111212121212212112212222211121222121221212221121112112221111111111111111", "positions_angstrom": [[8.906, 5.532, 10.925], [1.604, 3.578, 8.672], [9.278, 1.183, 9.965], [8.298, 6.561, 9.824], [7.416, 0.214, 12.297], [6.17, 2.369, 11.785], [3.282, 2.75, 12.291], [5.632, 4.621, 10.373], [5.342, 0.074, 10.679], [5.848, 6.997, 9.035], [1.526, 3.075, 7.139], [8.261, 9.441, 5.408], [6.295, 3.992, 11.714], [1.726, 1.472, 7.074], [9.77, 10.017, 12.23], [0.314, 6.917, 18.721], [8.939, 3.014, 6.054], [4.393, 4.19, 7.081], [9.164, 0.213, 7.531], [5.529, 4.785, 6.023], [3.105, 1.285, 9.984], [5.599, 0.946, 6.237], [9.341, 0.075, 5.914], [9.355, 6.99, 19.352], [7.541, 5.536, 7.593], [2.897, 3.779, 6.476], [10.548, 5.429, 14.559], [0.413, 10.182, 5.652], [8.28, 0.438, 8.852], [4.291, 5.726, 18.03], [4.138, 5.215, 8.314], [7.196, 8.347, 6.04], [1.856, 5.018, 10.932], [8.2, 8.757, 13.959], [0.544, 9.536, 10.299], [8.544, 10.218, 13.352], [1.665, 8.842, 9.362], [9.444, 6.405, 12.151], [1.435, 9.415, 7.892], [3.192, 10.084, 6.004], [8.231, 4.339, 5.351], [0.416, 0.687, 17.405], [5.116, 2.912, 7.777], [6.744, 0.899, 8.567], [8.373, 9.535, 9.762], [7.1, 5.345, 6.033], [7.702, 2.66, 7.078], [7.386, 6.855, 8.536], [3.066, 9.209, 10.077], [7.171, 6.848, 5.353], [0.953, 3.934, 10.116], [4.878, 5.827, 9.612], [2.39, 1.761, 11.409], [7.904, 4.362, 11.532], [4.044, 10.47, 9.752], [9.603, 10.182, 10.624], [5.906, 0.764, 12.048], [1.708, 10.411, 6.635], [7.702, 8.119, 7.57], [9.097, 1.572, 5.263], [4.458, 6.097, 16.438], [1.871, 7.37, 12.17], [4.488, 10.1, 8.233], [6.295, 1.896, 7.375], [1.55, 7.236, 9.488], [2.117, 0.486, 12.365], [5.653, 8.899, 6.058], [4.717, 10.113, 6.624], [10.487, 3.394, 6.565], [0.986, 2.575, 11.018], [2.263, 6.604, 10.836], [3.87, 6.542, 10.632], [4.952, 6.601, 23.666], [3.841, 9.008, 18.531], [5.959, 4.147, 15.034], [6.391, 10.104, 22.139], [1.266, 2.203, 16.281], [9.003, 7.045, 15.841], [6.122, 5.89, 16.329], [10.364, 0.874, 19.302], [2.362, 8.542, 19.607], [6.468, 9.87, 20.012], [6.044, 3.662, 19.683], [6.557, 6.688, 19.942], [2.51, 6.603, 23.614], [1.14, 3.103, 22.134], [10.202, 10.103, 23.665], [5.276, 1.354, 21.848], [1.392, 6.705, 19.954], [4.394, 1.736, 16.518], [10.241, 3.378, 17.073], [10.525, 8.353, 21.851], [6.258, 5.343, 18.561], [5.277, 8.352, 21.852], [2.702, 0.947, 15.494], [10.526, 4.854, 21.85], [9.824, 7.242, 14.017], [2.51, 3.104, 23.607], [5.782, 4.679, 13.067], [9.056, 4.852, 23.243], [6.393, 3.103, 22.144], [9.31, 5.103, 16.144], [10.202, 6.603, 23.665], [7.867, 8.363, 19.59], [5.029, 1.377, 18.528], [5.276, 4.852, 21.851], [2.552, 1.351, 21.652], [7.248, 0.636, 17.386], [1.141, 6.604, 22.139], [2.51, 10.107, 23.612], [3.804, 4.851, 23.24], [7.761, 3.106, 23.621], [7.804, 4.849, 21.658], [0.283, 5.603, 17.796], [6.948, 2.278, 18.384], [9.919, 4.024, 18.953], [7.804, 1.358, 21.659], [5.967, 3.248, 16.947], [7.803, 8.353, 21.658], [4.951, 10.102, 23.663], [3.804, 1.351, 23.237], [1.058, 2.897, 14.487], [6.39, 6.602, 22.141], [0.869, 2.94, 19.841], [3.805, 8.351, 23.241], [7.761, 10.106, 23.612], [7.016, 8.446, 17.758], [2.554, 4.855, 21.653], [1.373, 10.182, 20.026], [9.055, 8.352, 23.242], [10.204, 3.102, 23.663], [10.525, 1.352, 21.847], [1.014, 8.206, 18.019], [4.003, 7.503, 15.836], [4.951, 3.1, 23.666], [8.012, 4.106, 14.986], [8.121, 4.661, 18.012], [5.656, 9.888, 18.151], [7.761, 6.604, 23.614], [4.864, 10.269, 16.292], [8.868, 2.318, 19.19], [2.553, 8.353, 21.657], [1.141, 10.103, 22.138], [9.056, 1.352, 23.242], [2.84, 2.789, 17.332], [4.927, 2.457, 14.733], [2.4, 4.714, 13.593], [8.963, 0.777, 14.445], [3.496, 3.156, 19.654], [5.006, 0.191, 13.236], [9.204, 9.842, 19.191], [0.654, 8.621, 14.341], [9.008, 9.665, 16.555], [9.982, 4.587, 10.114], [1.301, 9.25, 12.552], [9.482, 2.942, 13.364], [5.746, 8.754, 14.681], [3.498, 1.375, 13.721], [2.364, 9.157, 16.183], [4.003, 4.929, 15.4]]}, "run_times": ["melt and quench of 2 cells with the learned potential PET-MAD, 64 runs (160 atoms): 2,063 to 6,401 s each on 4 vCPUs (AMD EPYC, Intel Xeon).", "r²SCAN relaxation, 127 runs (160 atoms): 87 to 799 s each on 16 vCPUs (AMD EPYC, Intel Xeon).", "HSE06 single point, 4 runs (160 atoms): 402 to 529 s each on 16 vCPUs (AMD EPYC)."]}